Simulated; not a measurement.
{"formula": "SrAl2O4", "space_group": "P6_122", "property": "Bader charges", "method": {"name": "r²SCAN, with Bader's analysis of the density", "program": "our DFT code", "known_error": "In our tests on over 100 crystals, our DFT code's and VASP's mean charges of an element differed by 0.01 e in the median, and by about 0.3 e at most, in perchlorates, where our DFT code's match a calculation with all the electrons."}, "notes": ["A Bader charge is not an oxidation state: in a salt it's usually smaller, and in an alloy it also counts how the atoms share the space.", "Our own script averages the atoms' charges, and gives any maximum of the density on a bond between two like atoms of a non-metal or metalloid to those atoms.", "The remaining notes are on the crystal's structure and ground state.", "The gap in r²SCAN is typically 20 to 30% too narrow, by our tests."], "caution": "The crystal's structure or ground state is in some doubt; see the notes after the results.", "values": {"mean_charges_e": {"Sr": 1.67, "Al": 2.56, "O": -1.7}, "mean_basin_volumes_Å3": {"Sr": 17.9, "Al": 3.5, "O": 17.7}}, "structure": {"cell": {"a": 5.131, "c": 25.206}, "sites": [["Sr", "6b", -0.0018, -0.0036, 0.25], ["Al", "12c", 0.2931, 0.6427, 0.6487], ["O", "6a", 0.6616, 0, 0], ["O", "6b", 0.4201, 0.8402, 0.25], ["O", "12c", 0.0096, 0.3692, 0.1837]], "relaxed_in": "r²SCAN", "starting_structure": "a calculated one from the Alexandria database"}, "ground_state": {"method": "r²SCAN", "program": "our DFT code", "energy_above_hull_meV_per_atom": 11, "magnetic_order": "none"}, "notes_on_the_results": {"notes": ["The remaining notes are on the crystal's structure and ground state.", "The crystal lies 11 meV per atom above another structure of this formula, a measured one (COD 2002284) in space group P2_1."]}, "run_times": {"this_property": ["Our DFT code, r²SCAN single point with Bader charges (42 atoms, 128 k-points): 22 s on 16 vCPUs (AMD EPYC)."]}}